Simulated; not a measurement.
{"fragment": "PH3", "formula": "PH3", "face": "Mo₃Si(110)", "about": "Part of a network of reactions for the thermal atomic layer deposition of Mo3Si on itself. The slab was cut from the crystal at rev-vdW-DF2's lattice (a = 4.891 Å), and is 6.7 Å thick, with its lowest 44% of atoms held and Si outermost. In rev-vdW-DF2 it had the lowest surface energy of 15 endings of 5 low-index faces that aren't polar, each in its smallest cell, at chemical potentials midway between those of the film's equilibria with its two neighbouring solids. In rev-vdW-DF2's tests of this slab with Cl, CO and an adatom, a finer k-mesh than the energies' moved an energy of adsorption by up to 0.008 eV (0.5%), a wider cell (where the site was the same) by 0.005 eV (0.3%), and more held layers by 0.05 eV (3.1%), where the percentages are of those energies' mean size.", "method": "Plane-wave PAW DFT. rev-vdW-DF2 made the structures and vibrations, from starts that learned potentials proposed, and r²SCAN+rVV10, optB88-vdW and RPBE are single points on those structures. optB88-vdW is close kin to rev-vdW-DF2, so their agreement shows little, and RPBE has no dispersion, so it binds large fragments too weakly. A star marks what is adsorbed. Each fragment is alone in its cell on a clean face, where a film that grows is crowded and rough. Energies are electronic, with no zero-point energy unless they say so. The slab is Mo48Si24, with its lowest 32 atoms held, in a cell of 1.35 nm² by 22.5 Å, with a dipole correction. Its k-mesh is 2×2 shifted for structures and 3×3 shifted for energies, which are extrapolated from a Gaussian smearing of 0.2 eV. Each energy had a search for lower electronic states. rev-vdW-DF2's also tested for a magnet, and the other methods have spin only where it found one. Free molecules and solids were relaxed in rev-vdW-DF2 too, in cells and meshes of their own, and each method has one cutoff for them and the slab. Atoms count as bonded within 1.22 times the sum of their covalent radii plus 0.1 Å, and hollows of different stacking aren't told apart. Wavenumbers are with the slab held still, so by the reduced mass the stretch of a bond to one of its atoms is too low, by up to about half where that atom is much the lighter.", "search": "The learned potential PET-MAD relaxed 32 starts, which were made by docking it at random sites. It then tried 16 changes to the lowest. Another learned potential relaxed 96 more starts. DFT relaxed 2 of the proposed structures.", "known_errors": ["Against 9 binding energies of H, O and small molecules on Ru, Rh and Ir, derived from measurements, the mean absolute error was 0.33 eV (29% of the mean size) in rev-vdW-DF2, 0.49 (43%) in r²SCAN+rVV10, 0.33 (29%) in optB88-vdW and 0.29 (25%) in RPBE. In rev-vdW-DF2, all of them were too strong. RPBE's error is mostly that of NH₃ and two alkanes, which it binds too weakly or not at all. In rev-vdW-DF2, 7 differences between them of over 0.2 eV (0.61 on average) were 25% off, and 100% had the right sign. So rev-vdW-DF2 missed our pass mark (0.2 eV and 25%, with differences under 50% off and 85% right in sign). Trends between faces are barely tested. No measured case had a halogen, a precursor or a large ligand, or was on Mo or a compound.", "A random 75 early fragments were searched again, about three times as hard and from another seed. In rev-vdW-DF2 that found a state over 0.1 eV lower (3% of a mean formation energy) in 6 of them, by at most 0.8 eV. The larger ones among them had had about 50 to 65 starts on PET-MAD, where later ones have 112."], "first_starts_that_became_something_else_on_PET-MAD": {"PH2* + H*": 3}, "adsorption_energy_eV": {"reaction": "PH3(g) → PH3*", "rev-vdW-DF2": -1.33, "r²SCAN+rVV10": -1.42, "optB88-vdW": -1.31, "RPBE": -0.82, "range": "0.60 eV, 49% of their mean size (0.11 eV without RPBE)", "signs": "agree"}, "desorption": {"about": "Whole, by detailed balance with an ideal gas, assuming that every collision sticks with no barrier, on 15 sites a nm². It may react sooner. The adsorbate's atoms vibrate harmonically on a rigid slab, with imaginary modes and those under 50 cm⁻¹ raised to that, which understates the entropy of what is loosely bound.", "°C": [200, 300, 400], "rev-vdW-DF2_zero_point_change_on_adsorbing_eV": 0.1, "free_energy_of_adsorption_at_10_Pa_eV": {"rev-vdW-DF2": [-0.11, 0.13, 0.36], "r²SCAN+rVV10": [-0.19, 0.05, 0.28], "optB88-vdW": [-0.08, 0.15, 0.39], "RPBE": [0.41, 0.65, 0.88]}, "log10_rate_constant_per_s": {"rev-vdW-DF2": [3.0, 5.2, 6.8], "r²SCAN+rVV10": [2.1, 4.5, 6.2], "optB88-vdW": [3.3, 5.4, 7.0], "RPBE": [8.5, 9.8, 10.6], "range": [6.4, 5.3, 4.4], "range_without_RPBE": [1.2, 0.9, 0.8]}}, "in_rev-vdW-DF2": {"bonded": "P to 1 Mo", "bonds_to_the_slab_Å": {"P1–Mo(s)": [2.47]}, "own_bonds_Å": {"P1–H2": 1.42, "P1–H3": 1.42, "P1–H4": 1.43}, "bader_charge_e": 0.02, "bader_charges_e": {"P1": 1.4, "H2": -0.46, "H3": -0.46, "H4": -0.45}, "work_function_eV": {"clean": 4.7, "with_it": 4.35}, "d_band_centre_of_the_bonded_atoms_when_clean_eV": -0.28, "largest_move_of_a_slab_atom_Å": 0.16, "wavenumbers_cm-1": "76 97 213 258 513 555 998 1068 1075 2303 2323 2325", "poses_and_their_eV_above_it_on_the_structures_mesh": [["P to 1 Mo", 0.0], ["P to 2 Mo and 2 Si; H to 1 Mo", 0.41]], "structure_Å": "P1 0.00 0.00 2.02; H2 0.56 -1.06 2.78; H3 -1.19 0.18 2.78; H4 0.76 1.07 2.59; Mo(s) -0.08 -0.11 -0.44"}, "run_times": ["a search for a fragment's poses with the learned potential PET-MAD (76 atoms): 262 s on 16 vCPUs (AMD EPYC).", "relaxations with a learned potential, and not DFT (76 atoms): 9 s on one shared H100.", "rev-vdW-DF2 relaxation of a slab, 3 runs (72 to 76 atoms): 31 to 71 s each on 16 vCPUs (AMD EPYC).", "rev-vdW-DF2 single point on a slab, with a search for lower electronic states, 3 runs (72 to 76 atoms): 19 to 431 s each on 16 vCPUs (AMD EPYC).", "r²SCAN+rVV10 single point on a slab, with a search for lower electronic states, 2 runs (72 to 76 atoms): 95 to 170 s each on 16 vCPUs (AMD EPYC).", "optB88-vdW single point on a slab, with a search for lower electronic states, 2 runs (72 to 76 atoms): 30 to 63 s each on 16 vCPUs (AMD EPYC).", "RPBE single point on a slab, with a search for lower electronic states, 2 runs (72 to 76 atoms): 36 to 39 s each on 16 vCPUs (AMD EPYC).", "rev-vdW-DF2 force constants of an adsorbate by finite differences in the DFT code (76 atoms): 272 s on 16 vCPUs (AMD EPYC)."]}